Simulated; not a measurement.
{"title": "Selective deposition: Ru(tmm)(CO)₃ [tricarbonyl(trimethylenemethane)ruthenium] on a layer of the inhibitor HCOOH [formic acid] on amorphous Si₃N₄ with 4.3 NH₂ and 4.3 NH per nm²", "layer": {"each_molecule_binds_by": "HCOOH + NH₂* → CHO₂* + NH₃", "molecules_in_the_full_cell": 5, "molecules_per_nm2": 4.3, "note": "The layer is taken as given here, whether or not it would form and last at a process's temperature."}, "notation": "A star marks what is bound to the surface, and an inhibitor's group is written as its formula in square brackets.", "series": [{"series": "Selective deposition: Ru(tmm)(CO)₃ [tricarbonyl(trimethylenemethane)ruthenium] on a layer of HCOOH [formic acid] on each surface", "what_changes": "the surface"}, {"series": "Selective deposition: each precursor on a layer of HCOOH [formic acid] on amorphous Si₃N₄ with 4.3 NH₂ and 4.3 NH per nm²", "what_changes": "the precursor"}, {"series": "Selective deposition: Ru(tmm)(CO)₃ [tricarbonyl(trimethylenemethane)ruthenium] on a layer of each inhibitor on amorphous Si₃N₄ with 4.3 NH₂ and 4.3 NH per nm²", "what_changes": "the inhibitor"}], "method": {"slab": "The slab was cut from a glass that learned NEP potentials quenched from the melt, and that r²SCAN+rVV10 relaxed to zero stress. Its lower part is held, and the cut bonds there are capped with H. The learned PET-MAD-S 1.6 annealed both the glass and the slab's top, and r²SCAN+rVV10 then chose among several forms. Learned potentials proposed the layer's packing. For this record DFT relaxed all but the 39 held atoms of the slab's 110 (Si₃₁C₅H₂₃N₄₁O₁₀), in a periodic cell of 10.73 by 10.87 Å at 87° (1.16 nm²) that is 27.5 Å high. Those atoms and that height are the full layer's.", "dft": "Plane-wave PAW DFT, with a cutoff of 540 eV (around which the plane waves fade out), the Γ point alone, Gaussian smearing of 0.01 eV and a dipole correction. Each gas is one molecule in a box, at the same cutoff. Structures were converged on r²SCAN+rVV10's own forces, to 0.05 eV/Å, or at worst 0.1, unless a doubt says otherwise, by our optimiser, in which a learned potential only chooses the next point. Each energy is then a single point with a search for lower electronic states, magnetic ones included. The values in HSE06-D3(BJ), optB88-vdW, rev-vdW-DF2 and ωB97M-V are such single points on r²SCAN+rVV10's structures, and not those methods' own minima or saddles.", "search": "The structures were proposed by the potential PET-MAD (PET-MAD-S 1.6, learned from r²SCAN without spin), with D3(BJ) added. For binding, the whole precursor was dropped on the layer from up to 32 starts, and the lowest were briefly annealed with the layer. A reaction's own start counts as bound too, unless the potential's way in to it has a hump that would hinder it. A lower start behind such a hump is noted, or listed as a reaction if it binds by over 1.8 eV. Each search's energies count from the lowest, in DFT, of a few forms of the layer alone, among them any lower one that it had itself made. These reactions were searched, unless a note says otherwise: the sort that is fastest on the clean face and up to two others, at the roomiest places that the layer leaves, and the likeliest of a few sorts of attack on the inhibitor. For each, the precursor was lowered into the layer from up to 32 starts, held with its bonds half made, and annealed. The lowest structures were climbed to saddles, or scanned along those bonds. Where the top was low, the precursor was also drawn back out by stages, to look for a higher point on its way in. DFT then converged the best path's top and its products, but didn't follow the path between them. A saddle has a negative curvature in DFT along the reacting bonds, and may have soft unstable motions besides. Where none was reached, the top is a structure that springs held, without the springs' energy, which can lie above or below the true saddle. Where the way in has a top too, the values are for the one whose free energy at 500 K is estimated to be higher, and each rate takes whichever is higher by its own method and temperature. A second learned potential also annealed some of the best structures, and its structure is used where DFT found that clearly lower. A lower pose or path, or another reaction altogether, may exist.", "warnings": "The optimiser's points go through the program's interface for dynamics, which can warn of a trajectory's energy whenever the search jumps to an unrelated structure. A real change of electronic state at a given structure shows against its single point, and is then listed as a doubt.", "states": "All of these are r²SCAN+rVV10's, unless a key names another method. An atom's number is its place in the cell, and a bonded neighbour is any atom within about 1.3 times the sum of the covalent radii, which at a saddle can be a mere contact. Energies count from the surface before the step, with any arriving gas far away. A slab's gap and edges are those of the whole thin slab at its k-points, surface states and underside included, so they aren't the material's own. The dipole is the whole cell's, and is positive where its positive end is on top. The room above a site is the mean distance to the inhibitors' nearest heavy atom from points 1.5, 3 and 4.5 Å above it, each counted up to 6 Å. Positions are those of the precursor and the atoms that hold it, with the vacuum along +z.", "rates": "Rates are by transition-state theory, from each named method's energies on r²SCAN+rVV10's structures, with a value for each temperature. The spread is the range of the methods' logarithms. rev-vdW-DF2 and optB88-vdW are close kin, so their agreement shows little. Gases are ideal, with their translation, rigid rotation, symmetry number and spin. Estimated vibrations come from a rule of ours, which turns a gas's rigid motions into soft vibrations and is fitted to calculated ones, so their prefactors are only typical ones. On 919 calculated states, most of them outside that fit, it misses the free energy's thermal part by 12% on average (about 13-fold in a rate at 280 °C), and by far more with bulky ligands, so it's shifted to match a like calculated state where there is one. For a bulky precursor that is bonded or reacting on an insulator's layer, that shift instead comes from fits of ours to how tightly its structure is held, made on about 4,000 calculated states. With each face left out in turn, they miss those states' thermal part by 5% on average (about threefold in a rate at 250 °C). They're less sure in the most crowded states, and at a top that is no saddle. Every site is taken to cover 0.2 nm², to match the calculated one, to ignore its neighbours and to trap each molecule that strikes it while it's empty. Desorption follows from that by detailed balance. “At once” marks a constant over kT/h, about 10¹³ s⁻¹, where this theory fails and no spread is given. A reaction's rate is how fast an unreacted site is converted for good, if that were its only reaction. A product can fall back until its by-product leaves, or until a further step uses it up, which is assumed to take a second. Only the time that a site spends unreacted is counted, so a rate can exceed that step's. The rate includes the wait for a molecule, so it can't exceed the collisions, and methods that all reach that limit may still differ on the barrier. Tunnelling, other conformers and a weakly bound molecule's free gliding are left out, so the spread isn't the whole error. These are single steps on an ideal face, and not rates of growth."}, "known_errors": ["This method's transition states missed our check against measurements: r²SCAN+rVV10 put 18 of 19, mostly of small molecules on silicon and metals, lower against the gas than experiments do, and was off by 0.38 eV on average (76% of their mean size, or 3.7 decades in a rate at 250 °C), and rev-vdW-DF2 by 0.30 eV (59%). A second check judged r²SCAN+rVV10's mean errors by pass marks that we fixed beforehand. Its measurements are mostly of small molecules, and its desorptions mostly of weakly bound ones, near 200 K. The 55 free-energy barriers to desorption from metals were 22% off, mostly too high, which passes, but is no better than guessing one value for all (rev-vdW-DF2 was 30% off, mostly too low, and misses). Without Au and Ag r²SCAN+rVV10's error is 32%, which would miss. The 31 on bare oxides and graphite were 18% off, which passes (rev-vdW-DF2 was 29% off, and misses). The 20 prefactors of desorption were 1.5 decades off, mostly too high, which only just passes, but is no better than guessing one value for all. The 16 free-energy barriers to a first reaction on metals were 26% off, mostly too low, which misses (rev-vdW-DF2 was 26% off, mostly too low, and misses). The 14 free-energy barriers to a layer's decomposition on metals were 51% off, mostly too high, which misses, and is no better than guessing one value for all (rev-vdW-DF2 was 50% off, and misses). The worst was four times too high, in a perfect layer that left its fragments no free site, and 3 more layers gave no value. The 10 chances that a precursor reacts at a collision were 4.2 decades off, too high in 8, which misses, and is no better than guessing one value for all (rev-vdW-DF2 was 4.0 decades off, too high in 8, and misses). About half of those references are our estimates from the dose that saturates a face, whereas the calculation is for its best site. The 12 chances that H₂ or CH₄ reacts at a collision with a metal were 1.6 decades off, too high in 12, which passes (rev-vdW-DF2 was 1.0 decades off, too high in 10, and passes). The 43 full layers' densities were 27% off, which misses. On metals the outcome was right for 42 of 43 molecules that react on heating, and 18 of 27 that leave whole, which misses. Another 5 of its slowest cases hadn't ended. No rate was checked for a precursor of Mo, Ru or Hf, on a native oxide, or for any precursor on a layer.", "The layer is one packing in a small periodic cell, on an ideal slab, and a missing molecule repeats in every cell. A real layer has a range of gaps, and boundaries and dirt, and can spread aside to make room. A co-reactant can also change it, as by hydrolysing a silane's remaining ligands. So these numbers don't say whether a real film grows. No barrier in a layer has been checked against a measurement.", "Forty cases on layers were searched again, from another seed and with twice the effort. In r²SCAN+rVV10, 76 bound states moved by 0.06 eV on average (5% of the binding), and three were lower by 0.2 to 0.9 eV. 126 reactions' tops moved by 0.15 eV (13% of their mean distance from the gas's level): 12 were lower by 0.2 to 1.3 eV, and 14 higher by 0.2 to 1.0. So the fastest rate at 250 °C moved over a hundredfold on 17 of 75 faces. Both searches share their potentials and their rules for sites, and can miss the same path.", "Outside the rates, energies are electronic ones, extrapolated to no smearing, with no zero-point, thermal or entropy terms and no spin–orbit coupling. They hold for this slab and coverage, and the slab's size wasn't varied for this case.", "These are calculated steps on ideal slabs, and no forecast of whether or where a film grows, even where the methods agree. A rule that we built on such steps called 22 of 50 published cases of selective deposition rightly (44%), where always saying “no selectivity” gets 25.", "The Si₃N₄ slab isn't in its lowest form. The values here count from the slab as it was prepared, unless they say otherwise."], "doubts": ["This is one patch of 1.2 nm² of one glass, whose sites differ from each other and from other patches'. Its top has tetrahedra that share an edge, which may be unusually reactive."], "on_the_full_layer": {"the_layer_alone": {"room_above_the_roomiest_site_Å": 3.7, "gap_eV": {"r²SCAN+rVV10": 3.99, "HSE06-D3(BJ)": 4.94}, "band_edges_from_the_vacuum_eV": {"r²SCAN+rVV10": {"highest_filled": -6.11, "lowest_empty": -2.12}, "HSE06-D3(BJ)": {"highest_filled": -6.74, "lowest_empty": -1.8}}, "dipole_e_Å": -0.54}, "binding": {"value": {"quantity": "adsorption energy of the whole precursor, which is negative where it binds", "eV": {"r²SCAN+rVV10": -0.63, "HSE06-D3(BJ)": -0.65, "optB88-vdW": -0.79, "rev-vdW-DF2": -0.54, "ωB97M-V": -0.67}, "agreement": "The slab's 5 methods with dispersion agree on the sign, and span 0.25 eV, or 40% of r²SCAN+rVV10's value."}, "held_by": "no bond or hydrogen bond, going by distances", "shortest_distances_Å": {"its C to the face's H": 2.47}, "height_of_its_Ru_above_the_undisturbed_layer's_highest_heavy_atom_Å": 1.7, "bader_charge_of_the_bound_molecule_e": 0.01}, "reactions": [{"sort": "loss of its CO to the gas", "equation": "Ru(tmm)(CO)₃ → Ru(tmm)(CO)₂* + CO", "outcome": "DFT converged a saddle. On the way in between the inhibitors, the potential found no hump that lay above both its own top of the reaction and a level 1.1 eV under the gas.", "doubts": ["Some of these results are doubtful; see the notes after them."], "values": [{"quantity": "energy of the saddle, from the layer and the gas apart", "eV": {"r²SCAN+rVV10": 1.16, "HSE06-D3(BJ)": 1.1, "optB88-vdW": 0.85, "rev-vdW-DF2": 1.21, "ωB97M-V": 0.98}, "agreement": "The slab's 5 methods with dispersion agree on the sign, and span 0.36 eV, or 31% of r²SCAN+rVV10's value."}, {"quantity": "barrier, from the bound precursor to the saddle", "eV": {"r²SCAN+rVV10": 1.79, "HSE06-D3(BJ)": 1.75, "optB88-vdW": 1.65, "rev-vdW-DF2": 1.75, "ωB97M-V": 1.65}, "agreement": "The slab's 5 methods with dispersion span 0.14 eV, or 8% of r²SCAN+rVV10's value."}, {"quantity": "that top less the same reaction's on the clean face, each from its own reactants apart, in its own cell and at its own best site, which needn't be the same one", "eV": {"r²SCAN+rVV10": 0.24, "HSE06-D3(BJ)": 0.26, "optB88-vdW": 0.15, "rev-vdW-DF2": 0.23, "ωB97M-V": 0.13}, "agreement": "The slab's 5 methods with dispersion agree on the sign, and span 0.13 eV, or 54% of r²SCAN+rVV10's value."}, {"quantity": "reaction energy with all the products on the surface, from the layer and the gas apart", "eV": {"r²SCAN+rVV10": 0.58, "HSE06-D3(BJ)": 0.49, "optB88-vdW": 0.32, "rev-vdW-DF2": 0.69, "ωB97M-V": 0.25}, "agreement": "The slab's 5 methods with dispersion agree on the sign, and span 0.44 eV, or 76% of r²SCAN+rVV10's value."}, {"quantity": "reaction energy with its last product in the gas, from the layer and the gas apart", "eV": {"r²SCAN+rVV10": 0.89, "HSE06-D3(BJ)": 0.82, "optB88-vdW": 0.7, "rev-vdW-DF2": 0.99, "ωB97M-V": 0.57}, "agreement": "The slab's 5 methods with dispersion agree on the sign, and span 0.42 eV, or 47% of r²SCAN+rVV10's value."}], "states": [{"state": "the reaction's top", "energy_eV": 1.16, "lengths_Å": {"Ru111–N72": 2.83, "Ru111–C124": 2.73}, "height_of_its_Ru_above_the_undisturbed_layer's_highest_heavy_atom_Å": 0.7, "bonded_neighbours_Å": {"N72": "H90 1.01, Si69 1.75, Si59 1.76", "Ru111": "C122 1.87, C126 1.89, C113 2.07, C114 2.14, C112 2.27, C115 2.30", "C124": "O125 1.13"}, "bader_charges_e": {"N72": -1.93, "Ru111": 0.85, "C124": 1.11}, "gap_eV": {"r²SCAN+rVV10": 2.83, "HSE06-D3(BJ)": 3.71}, "dipole_e_Å": -0.56}, {"state": "the products on the surface", "energy_eV": 0.58, "lengths_Å": {"Ru111–N72": 2.31, "Ru111–C124": 4.51}, "height_of_its_Ru_above_the_undisturbed_layer's_highest_heavy_atom_Å": 0.0, "bonded_neighbours_Å": {"N72": "H90 1.02, Si69 1.78, Si59 1.80, Ru111 2.31", "Ru111": "C122 1.87, C126 1.87, C113 2.07, C114 2.17, C115 2.24, C112 2.27, N72 2.31", "C124": "O125 1.12"}, "bader_charges_e": {"N72": -1.89, "Ru111": 0.88, "C124": 1.19}, "gap_eV": {"r²SCAN+rVV10": 3.53, "HSE06-D3(BJ)": 4.34}, "dipole_e_Å": -0.85}, {"state": "the surface without what leaves", "energy_eV": 0.89, "lengths_Å": {"Ru111–N72": 2.31}, "height_of_its_Ru_above_the_undisturbed_layer's_highest_heavy_atom_Å": 0.0, "bonded_neighbours_Å": {"N72": "H90 1.02, Si69 1.78, Si59 1.79, Ru111 2.31", "Ru111": "C122 1.86, C126 1.87, C113 2.07, C114 2.17, C115 2.25, C112 2.27, N72 2.31"}, "bader_charges_e": {"N72": -1.89, "Ru111": 0.88}, "gap_eV": {"r²SCAN+rVV10": 3.5, "HSE06-D3(BJ)": 4.31}, "dipole_e_Å": -0.87}], "notes_on_the_results": {"doubts": ["Its saddle wasn't followed down to the reactants and the products."]}}, {"sort": "addition of the face's N–H to its tmm ligand and its Ru", "equation": "N–H* + Ru(tmm)(CO)₃ → N–Ru(CO)₃(tmm·H)*"}, {"sort": "an attack at a lone pair of the inhibitor's O", "equation": "[CHO₂]* + Ru(tmm)(CO)₃ → [CHO₂]Ru(tmm)(CO)₂* + CO", "outcome": "DFT converged a saddle. On the way in between the inhibitors, the potential found no hump that lay above both its own top of the reaction and a level 1.1 eV under the gas.", "doubts": ["Some of these results are doubtful; see the notes after them."], "values": [{"quantity": "energy of the saddle, from the layer and the gas apart", "eV": {"r²SCAN+rVV10": 1.23, "HSE06-D3(BJ)": 1.25, "optB88-vdW": 1.02, "rev-vdW-DF2": 1.3, "ωB97M-V": 1.08}, "agreement": "The slab's 5 methods with dispersion agree on the sign, and span 0.28 eV, or 23% of r²SCAN+rVV10's value."}, {"quantity": "barrier, from the bound precursor to the saddle", "eV": {"r²SCAN+rVV10": 1.86, "HSE06-D3(BJ)": 1.9, "optB88-vdW": 1.82, "rev-vdW-DF2": 1.84, "ωB97M-V": 1.75}, "agreement": "The slab's 5 methods with dispersion span 0.15 eV, or 8% of r²SCAN+rVV10's value."}, {"quantity": "reaction energy with all the products on the surface, from the layer and the gas apart", "eV": {"r²SCAN+rVV10": 0.68, "HSE06-D3(BJ)": 0.66, "optB88-vdW": 0.46, "rev-vdW-DF2": 0.79, "ωB97M-V": 0.4}, "agreement": "The slab's 5 methods with dispersion agree on the sign, and span 0.39 eV, or 57% of r²SCAN+rVV10's value."}, {"quantity": "reaction energy with its last product in the gas, from the layer and the gas apart", "eV": {"r²SCAN+rVV10": 0.91, "HSE06-D3(BJ)": 0.91, "optB88-vdW": 0.76, "rev-vdW-DF2": 1.0, "ωB97M-V": 0.65}, "agreement": "The slab's 5 methods with dispersion agree on the sign, and span 0.35 eV, or 38% of r²SCAN+rVV10's value."}], "states": [{"state": "the reaction's top", "energy_eV": 1.23, "lengths_Å": {"Ru111–O103": 2.69, "Ru111–C122": 2.74}, "height_of_its_Ru_above_the_undisturbed_layer's_highest_heavy_atom_Å": 1.7, "bonded_neighbours_Å": {"O103": "C104 1.20", "Ru111": "C126 1.85, C124 1.90, C113 2.07, C115 2.14, C114 2.25, C112 2.31", "C122": "O123 1.13"}, "bader_charges_e": {"O103": -1.21, "Ru111": 0.9, "C122": 1.16}, "gap_eV": {"r²SCAN+rVV10": 3.04, "HSE06-D3(BJ)": 3.85}, "dipole_e_Å": -0.91}, {"state": "the products on the surface", "energy_eV": 0.68, "lengths_Å": {"Ru111–O103": 2.25, "Ru111–C122": 5.49}, "height_of_its_Ru_above_the_undisturbed_layer's_highest_heavy_atom_Å": 1.2, "bonded_neighbours_Å": {"O103": "C104 1.22, Ru111 2.25", "Ru111": "C126 1.85, C124 1.89, C113 2.07, C115 2.16, C114 2.25, C112 2.26, O103 2.25", "C122": "O123 1.13"}, "bader_charges_e": {"O103": -1.2, "Ru111": 0.92, "C122": 1.23}, "gap_eV": {"r²SCAN+rVV10": 3.28, "HSE06-D3(BJ)": 4.07}, "dipole_e_Å": -0.94}, {"state": "the surface without what leaves", "energy_eV": 0.91, "lengths_Å": {"Ru111–O103": 2.25}, "height_of_its_Ru_above_the_undisturbed_layer's_highest_heavy_atom_Å": 1.2, "bonded_neighbours_Å": {"O103": "C104 1.22, Ru111 2.25", "Ru111": "C126 1.85, C124 1.89, C113 2.07, C115 2.16, C114 2.25, C112 2.26, O103 2.25"}, "bader_charges_e": {"O103": -1.2, "Ru111": 0.92}, "gap_eV": {"r²SCAN+rVV10": 3.26, "HSE06-D3(BJ)": 4.07}, "dipole_e_Å": -0.94}], "notes_on_the_results": {"doubts": ["Its saddle wasn't followed down to the reactants and the products."]}}], "not_searched": ["The clean face's reaction Ru(tmm)(CO)₃ → RuC₇H₆O₃(NH₂)*, with what it took from the face in brackets wasn't searched here."], "rates": {"celsius": [150, 250, 350], "gas_pressure_Pa": 10, "log10_collisions_with_a_site_per_second": [4.2, 4.2, 4.1], "the_whole_molecule": {"vibrations": "estimated", "entropy_of_adsorption_J_per_mol_K_at_250_C_and_1_bar": -184, "desorption": {"log10_prefactor_per_second_at_250_C": 17.6, "arrhenius_activation_energy_eV_at_250_C": {"r²SCAN+rVV10": 0.51, "optB88-vdW": 0.68, "HSE06-D3(BJ)": 0.54, "ωB97M-V": 0.56}, "log10_rate_constant_per_second": {"r²SCAN+rVV10": [11.4, 12.6, "at once"], "rev-vdW-DF2": [12.5, "at once", "at once"], "optB88-vdW": [9.4, 11.0, 12.0], "HSE06-D3(BJ)": [11.1, 12.4, "at once"], "ωB97M-V": [10.9, 12.2, 13.0], "spread": [3.1, null, null]}}, "log10_share_of_sites_taken_if_it_did_not_react": {"r²SCAN+rVV10": [-7.2, -8.4, -9.2], "rev-vdW-DF2": [-8.2, -9.3, -10.0], "optB88-vdW": [-5.2, -6.8, -7.9], "HSE06-D3(BJ)": [-6.9, -8.2, -9.1], "ωB97M-V": [-6.7, -8.0, -8.9], "spread": [3.0, 2.5, 2.1]}}, "reactions": [{"equation": "Ru(tmm)(CO)₃ → Ru(tmm)(CO)₂* + CO", "vibrations": "estimated", "over_its_transition_state_from_the_bound_molecule": {"log10_prefactor_per_second_at_250_C": 13.2, "arrhenius_activation_energy_eV_at_250_C": {"r²SCAN+rVV10": 1.76, "rev-vdW-DF2": 1.72, "optB88-vdW": 1.62, "HSE06-D3(BJ)": 1.72, "ωB97M-V": 1.62}, "log10_rate_constant_per_second": {"r²SCAN+rVV10": [-7.8, -3.8, -1.0], "rev-vdW-DF2": [-7.3, -3.4, -0.7], "optB88-vdW": [-6.1, -2.4, 0.1], "HSE06-D3(BJ)": [-7.3, -3.4, -0.7], "ωB97M-V": [-6.1, -2.4, 0.1], "spread": [1.7, 1.4, 1.1]}}, "log10_reverse_rate_constant_per_second": {"r²SCAN+rVV10": [6.0, 7.3, 8.1], "rev-vdW-DF2": [6.8, 7.9, 8.7], "optB88-vdW": [6.5, 7.7, 8.5], "HSE06-D3(BJ)": [5.7, 7.0, 7.9], "ωB97M-V": [4.2, 5.8, 7.0], "spread": [2.6, 2.1, 1.7]}, "desorption_of_its_by_product": {"log10_prefactor_per_second_at_250_C": 15.0, "arrhenius_activation_energy_eV_at_250_C": {"r²SCAN+rVV10": 0.22, "rev-vdW-DF2": 0.2, "optB88-vdW": 0.29, "HSE06-D3(BJ)": 0.23, "ωB97M-V": 0.23}, "log10_rate_constant_per_second": {"r²SCAN+rVV10": [12.3, 12.9, "at once"], "rev-vdW-DF2": [12.6, 13.0, "at once"], "optB88-vdW": [11.5, 12.2, 12.6], "HSE06-D3(BJ)": [12.2, 12.7, 13.1], "ωB97M-V": [12.2, 12.7, 13.1], "spread": [1.1, 0.8, null]}}, "log10_chance_that_a_colliding_molecule_reacts_before_it_leaves": {"r²SCAN+rVV10": [-19.2, -16.4, -14.4], "rev-vdW-DF2": [-19.7, -16.8, -14.8], "optB88-vdW": [-15.5, -13.4, -11.9], "HSE06-D3(BJ)": [-18.5, -15.8, -13.9], "ωB97M-V": [-17.0, -14.6, -12.9], "spread": [4.2, 3.4, 2.9]}, "log10_rate_per_site_per_second_if_it_were_the_only_reaction": {"r²SCAN+rVV10": [-14.9, -12.2, -10.3], "rev-vdW-DF2": [-15.5, -12.7, -10.7], "optB88-vdW": [-11.3, -9.2, -7.8], "HSE06-D3(BJ)": [-14.2, -11.6, -9.8], "ωB97M-V": [-12.7, -10.4, -8.8], "spread": [4.2, 3.5, 2.9]}}, {"equation": "N–H* + Ru(tmm)(CO)₃ → N–Ru(CO)₃(tmm·H)*"}, {"equation": "[CHO₂]* + Ru(tmm)(CO)₃ → [CHO₂]Ru(tmm)(CO)₂* + CO, where the inhibitor's group is in square brackets", "vibrations": "estimated", "over_its_transition_state_from_the_bound_molecule": {"log10_prefactor_per_second_at_250_C": 13.1, "log10_rate_constant_per_second": {"r²SCAN+rVV10": [-8.7, -4.5, -1.7], "rev-vdW-DF2": [-8.4, -4.3, -1.5], "optB88-vdW": [-8.2, -4.1, -1.3], "HSE06-D3(BJ)": [-9.2, -4.9, -2.0], "ωB97M-V": [-7.4, -3.4, -0.8], "spread": [1.8, 1.5, 1.2]}}, "log10_rate_per_site_per_second_if_it_were_the_only_reaction": {"r²SCAN+rVV10": [-15.8, -12.9, -10.9], "rev-vdW-DF2": [-16.6, -13.6, -11.4], "optB88-vdW": [-13.4, -10.9, -9.2], "HSE06-D3(BJ)": [-16.1, -13.1, -11.1], "ωB97M-V": [-14.0, -11.5, -9.7], "spread": [3.2, 2.7, 2.2]}}]}}, "on_the_layer_with_one_molecule_missing": {"the_layer_alone": {"room_above_the_roomiest_site_Å": 3.7, "gap_eV": {"r²SCAN+rVV10": 4.05, "HSE06-D3(BJ)": 5.06}, "band_edges_from_the_vacuum_eV": {"r²SCAN+rVV10": {"highest_filled": -5.9, "lowest_empty": -1.85}, "HSE06-D3(BJ)": {"highest_filled": -6.53, "lowest_empty": -1.47}}, "dipole_e_Å": -0.39}, "binding": {"value": {"quantity": "adsorption energy of the whole precursor, which is negative where it binds", "eV": {"r²SCAN+rVV10": -0.66, "HSE06-D3(BJ)": -0.66, "optB88-vdW": -0.79, "rev-vdW-DF2": -0.53, "ωB97M-V": -0.68}, "agreement": "The slab's 5 methods with dispersion agree on the sign, and span 0.26 eV, or 39% of r²SCAN+rVV10's value."}, "held_by": "no bond or hydrogen bond, going by distances", "shortest_distances_Å": {"its O to the face's H": 2.3}, "height_of_its_Ru_above_the_undisturbed_layer's_highest_heavy_atom_Å": 1.3, "bader_charge_of_the_bound_molecule_e": 0.0}, "reactions": [{"sort": "loss of its CO to the gas", "equation": "Ru(tmm)(CO)₃ → Ru(tmm)(CO)₂* + CO"}, {"sort": "addition of the face's N–H to its tmm ligand and its Ru", "equation": "N–H* + Ru(tmm)(CO)₃ → N–Ru(CO)₃(tmm·H)*"}, {"sort": "an attack at a lone pair of the inhibitor's O", "equation": "[CHO₂]* + Ru(tmm)(CO)₃ → [CHO₂]Ru(tmm)(CO)₂* + CO", "outcome": "DFT converged a saddle, which in the learned potential leads from the whole precursor to the products. On the way in between the inhibitors, the potential found no hump that lay above both its own top of the reaction and a level 1.1 eV under the gas.", "values": [{"quantity": "energy of the saddle, from the layer and the gas apart", "eV": {"r²SCAN+rVV10": 1.0, "HSE06-D3(BJ)": 1.03, "optB88-vdW": 0.78, "rev-vdW-DF2": 1.08, "ωB97M-V": 0.9}, "agreement": "The slab's 5 methods with dispersion agree on the sign, and span 0.30 eV, or 30% of r²SCAN+rVV10's value."}, {"quantity": "barrier, from the bound precursor to the saddle", "eV": {"r²SCAN+rVV10": 1.67, "HSE06-D3(BJ)": 1.69, "optB88-vdW": 1.57, "rev-vdW-DF2": 1.61, "ωB97M-V": 1.59}, "agreement": "The slab's 5 methods with dispersion span 0.12 eV, or 7% of r²SCAN+rVV10's value."}, {"quantity": "reaction energy with all the products on the surface, from the layer and the gas apart", "eV": {"r²SCAN+rVV10": 0.5, "HSE06-D3(BJ)": 0.45, "optB88-vdW": 0.28, "rev-vdW-DF2": 0.59, "ωB97M-V": 0.27}, "agreement": "The slab's 5 methods with dispersion agree on the sign, and span 0.32 eV, or 64% of r²SCAN+rVV10's value."}, {"quantity": "reaction energy with its last product in the gas, from the layer and the gas apart", "eV": {"r²SCAN+rVV10": 0.73, "HSE06-D3(BJ)": 0.7, "optB88-vdW": 0.57, "rev-vdW-DF2": 0.79, "ωB97M-V": 0.52}, "agreement": "The slab's 5 methods with dispersion agree on the sign, and span 0.27 eV, or 37% of r²SCAN+rVV10's value."}], "states": [{"state": "the reaction's top", "energy_eV": 1.0, "lengths_Å": {"Ru110–O106": 2.74, "Ru110–C121": 2.8}, "height_of_its_Ru_above_the_undisturbed_layer's_highest_heavy_atom_Å": 1.5, "bonded_neighbours_Å": {"O106": "C107 1.20", "Ru110": "C125 1.87, C123 1.87, C112 2.08, C114 2.13, C113 2.25, C111 2.32", "C121": "O122 1.13"}, "bader_charges_e": {"O106": -1.22, "Ru110": 0.88, "C121": 1.14}, "gap_eV": {"r²SCAN+rVV10": 2.93, "HSE06-D3(BJ)": 3.81}, "dipole_e_Å": -0.45}, {"state": "the products on the surface", "energy_eV": 0.5, "lengths_Å": {"Ru110–O106": 2.22, "Ru110–C121": 5.41}, "height_of_its_Ru_above_the_undisturbed_layer's_highest_heavy_atom_Å": 1.3, "bonded_neighbours_Å": {"O106": "C107 1.22, Ru110 2.22", "Ru110": "C123 1.86, C125 1.89, C112 2.07, C114 2.16, C111 2.25, C113 2.25, O106 2.22", "C121": "O122 1.13"}, "bader_charges_e": {"O106": -1.21, "Ru110": 0.93, "C121": 1.23}, "gap_eV": {"r²SCAN+rVV10": 3.65, "HSE06-D3(BJ)": 4.52}, "dipole_e_Å": -0.51}, {"state": "the surface without what leaves", "energy_eV": 0.73, "lengths_Å": {"Ru110–O106": 2.22}, "height_of_its_Ru_above_the_undisturbed_layer's_highest_heavy_atom_Å": 1.3, "bonded_neighbours_Å": {"O106": "C107 1.22, Ru110 2.22", "Ru110": "C123 1.86, C125 1.89, C112 2.07, C114 2.16, C111 2.25, C113 2.25, O106 2.22"}, "bader_charges_e": {"O106": -1.21, "Ru110": 0.93}, "gap_eV": {"r²SCAN+rVV10": 3.65, "HSE06-D3(BJ)": 4.5}, "dipole_e_Å": -0.55}], "positions_Å": {"the reaction's top": "O106 8.71 2.65 16.00; C107 8.91 2.26 14.88; Ru110 7.05 1.04 17.49; C111 6.02 3.10 17.15; C112 6.19 2.66 18.48; C113 7.51 2.61 19.03; C114 5.42 1.48 18.79; H115 5.04 3.00 16.70; H116 6.70 3.83 16.73; H117 7.65 2.23 20.03; H118 8.25 3.32 18.67; H119 5.52 1.03 19.77; H120 4.45 1.36 18.33; C121 9.40 -0.15 16.57; O122 10.14 -0.90 17.00; C123 6.10 0.07 16.20; O124 5.43 -0.53 15.46; C125 7.56 -0.43 18.52; O126 7.71 -1.32 19.24"}}], "not_searched": ["The clean face's reaction Ru(tmm)(CO)₃ → RuC₇H₆O₃(NH₂)*, with what it took from the face in brackets wasn't searched here."], "rates": {"celsius": [150, 250, 350], "gas_pressure_Pa": 10, "log10_collisions_with_a_site_per_second": [4.2, 4.2, 4.1], "the_whole_molecule": {"vibrations": "estimated", "entropy_of_adsorption_J_per_mol_K_at_250_C_and_1_bar": -184, "desorption": {"log10_prefactor_per_second_at_250_C": 17.6, "arrhenius_activation_energy_eV_at_250_C": {"r²SCAN+rVV10": 0.55, "optB88-vdW": 0.68, "HSE06-D3(BJ)": 0.55, "ωB97M-V": 0.57}, "log10_rate_constant_per_second": {"r²SCAN+rVV10": [11.0, 12.3, 13.1], "rev-vdW-DF2": [12.5, "at once", "at once"], "optB88-vdW": [9.5, 11.1, 12.1], "HSE06-D3(BJ)": [11.0, 12.3, 13.1], "ωB97M-V": [10.8, 12.1, 12.9], "spread": [3.0, null, null]}}, "log10_share_of_sites_taken_if_it_did_not_react": {"r²SCAN+rVV10": [-6.8, -8.1, -9.0], "rev-vdW-DF2": [-8.3, -9.3, -10.0], "optB88-vdW": [-5.3, -6.9, -7.9], "HSE06-D3(BJ)": [-6.8, -8.1, -9.0], "ωB97M-V": [-6.5, -7.9, -8.8], "spread": [3.0, 2.4, 2.1]}}, "reactions": [{"equation": "Ru(tmm)(CO)₃ → Ru(tmm)(CO)₂* + CO"}, {"equation": "N–H* + Ru(tmm)(CO)₃ → N–Ru(CO)₃(tmm·H)*"}, {"equation": "[CHO₂]* + Ru(tmm)(CO)₃ → [CHO₂]Ru(tmm)(CO)₂* + CO, where the inhibitor's group is in square brackets", "vibrations": "estimated", "over_its_transition_state_from_the_bound_molecule": {"log10_prefactor_per_second_at_250_C": 13.4, "arrhenius_activation_energy_eV_at_250_C": {"r²SCAN+rVV10": 1.64, "rev-vdW-DF2": 1.59, "optB88-vdW": 1.54, "HSE06-D3(BJ)": 1.66, "ωB97M-V": 1.56}, "log10_rate_constant_per_second": {"r²SCAN+rVV10": [-6.0, -2.3, 0.2], "rev-vdW-DF2": [-5.4, -1.8, 0.6], "optB88-vdW": [-4.9, -1.4, 1.0], "HSE06-D3(BJ)": [-6.3, -2.5, 0.0], "ωB97M-V": [-5.1, -1.6, 0.9], "spread": [1.4, 1.1, 1.0]}}, "log10_reverse_rate_constant_per_second": {"r²SCAN+rVV10": [6.2, 7.3, 8.1], "rev-vdW-DF2": [6.4, 7.4, 8.2], "optB88-vdW": [6.2, 7.3, 8.1], "HSE06-D3(BJ)": [5.4, 6.7, 7.5], "ωB97M-V": [4.7, 6.1, 7.0], "spread": [1.7, 1.3, 1.2]}, "desorption_of_its_by_product": {"log10_rate_constant_per_second": {"r²SCAN+rVV10": ["at once", "at once", "at once"], "rev-vdW-DF2": ["at once", "at once", "at once"], "optB88-vdW": [12.6, 13.0, "at once"], "HSE06-D3(BJ)": ["at once", "at once", "at once"], "ωB97M-V": ["at once", "at once", "at once"]}}, "log10_chance_that_a_colliding_molecule_reacts_before_it_leaves": {"r²SCAN+rVV10": [-17.0, -14.6, -12.9], "rev-vdW-DF2": [-18.0, -15.3, -13.5], "optB88-vdW": [-14.4, -12.5, -11.1], "HSE06-D3(BJ)": [-17.3, -14.8, -13.1], "ωB97M-V": [-15.8, -13.6, -12.1], "spread": [3.6, 2.8, 2.4]}, "log10_rate_per_site_per_second_if_it_were_the_only_reaction": {"r²SCAN+rVV10": [-12.8, -10.4, -8.8], "rev-vdW-DF2": [-13.7, -11.2, -9.4], "optB88-vdW": [-10.2, -8.3, -7.0], "HSE06-D3(BJ)": [-13.1, -10.6, -8.9], "ωB97M-V": [-11.6, -9.5, -7.9], "spread": [3.5, 2.9, 2.4]}}]}}, "run_times": ["annealing of the layer with the learned potential PET-MAD and D3(BJ), 2 runs (109 to 110 atoms): 319 to 993 s each on 16 vCPUs (AMD EPYC, Intel Xeon).", "search for the precursor's poses on the layer with the learned potential PET-MAD and D3(BJ), 2 runs (126 to 127 atoms): 552 to 860 s each on 16 vCPUs (AMD EPYC, Intel Xeon).", "search for the precursor's reaction in the layer with the learned potential PET-MAD and D3(BJ), 6 runs (126 to 127 atoms): 1,728 to 3,148 s each on 16 vCPUs (AMD EPYC, Intel Xeon).", "r²SCAN+rVV10 relaxation of a molecule in the DFT code, with the learned potential PET-MAD choosing the steps, 2 runs (2 to 17 atoms): 14 to 42 s each on 8 vCPUs (AMD EPYC).", "r²SCAN+rVV10 single point of a molecule in the DFT code, with a search for lower electronic states, 2 runs (2 to 17 atoms): 18 to 45 s each on 8 vCPUs (AMD EPYC).", "r²SCAN+rVV10 relaxation, with the learned potential PET-MAD choosing the steps, 26 runs (109 to 127 atoms): 22 to 339 s each on 16 vCPUs (AMD EPYC, Intel Xeon).", "anneals by molecular dynamics, and relaxations with a learned potential, and not DFT, 10 runs (126 to 127 atoms): 120 to 188 s each on one shared H100.", "r²SCAN+rVV10 single point, with a search for lower electronic states, 20 runs (109 to 127 atoms): 76 to 285 s each on 16 vCPUs (AMD EPYC, Intel Xeon).", "r²SCAN+rVV10 search for a saddle in the DFT code, with the learned potential PET-MAD choosing the steps, 11 runs (126 to 127 atoms): 83 to 916 s each on 16 vCPUs (AMD EPYC, Intel Xeon).", "rev-vdW-DF2 single point, with a search for lower electronic states, 2 runs (109 to 110 atoms): 32 to 95 s each on 16 vCPUs (AMD EPYC, Intel Xeon).", "optB88-vdW single point, with a search for lower electronic states, 2 runs (109 to 110 atoms): 40 to 95 s each on 16 vCPUs (AMD EPYC, Intel Xeon).", "HSE06-D3(BJ) single point, with a search for lower electronic states, 2 runs (109 to 110 atoms): 172 to 458 s each on 16 vCPUs (Intel Xeon).", "ωB97M-V single point, with a search for lower electronic states, 2 runs (109 to 110 atoms): 387 to 782 s each on 16 vCPUs (AMD EPYC).", "rev-vdW-DF2 single point of a molecule in the DFT code, with a search for lower electronic states, 2 runs (2 to 17 atoms): 12 to 36 s each on 8 vCPUs (AMD EPYC).", "optB88-vdW single point of a molecule in the DFT code, with a search for lower electronic states, 2 runs (2 to 17 atoms): 10 to 38 s each on 8 vCPUs (AMD EPYC).", "HSE06-D3(BJ) single point of a molecule in the DFT code, with a search for lower electronic states (17 atoms): 16 s on one H200.", "ωB97M-V single point of a molecule in the DFT code, with a search for lower electronic states (17 atoms): 24 s on one H200.", "HSE06-D3(BJ) single point of a molecule in the DFT code, with a search for lower electronic states (2 atoms): 11 s on 8 vCPUs (AMD EPYC).", "ωB97M-V single point of a molecule in the DFT code, with a search for lower electronic states (2 atoms): 28 s on 8 vCPUs (AMD EPYC).", "rev-vdW-DF2 single points on 9 structures in the DFT code, with a search for lower electronic states, 2 runs (126 to 127 atoms): 325 to 998 s each on 16 vCPUs (AMD EPYC, Intel Xeon).", "optB88-vdW single points on 9 structures in the DFT code, with a search for lower electronic states, 2 runs (126 to 127 atoms): 328 to 925 s each on 16 vCPUs (AMD EPYC, Intel Xeon).", "HSE06-D3(BJ) single points on 9 structures in the DFT code, with a search for lower electronic states, 2 runs (126 to 127 atoms): 1,208 to 3,848 s each on 16 vCPUs (AMD EPYC, Intel Xeon).", "ωB97M-V single points on 9 structures in the DFT code, with a search for lower electronic states, 2 runs (126 to 127 atoms): 5,206 to 7,639 s each on 16 vCPUs (AMD EPYC)."]}